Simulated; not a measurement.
{"series": "the dangling bond left at site 125 in a stack of SiO₂ on Si(110), and in stacks of the same bonding, by the channel's share of Ge", "what_changes": "the channel's share of Ge", "about": "These values are gathered from the members' own records, and the series may have further members that aren't given here. A pair of members is compared in the methods that have both. The methods disagree on it if two put it in opposite orders, each by more than any stated margin, and it's otherwise too close to tell if one is within that margin. Signs are counted likewise. A percentage is null where the mean size is within the margin. Agreement between methods doesn't show that they're right.", "quantities": [{"quantity": "the level +1/0, in eV over the valence edge that each member names", "methods_and_checks": ["Plane-wave PAW DFT, with waves that fade out about a cutoff of 510 eV and end at 561, the one k-point (¼, ¼, ¼) and 0.01 eV of Gaussian smearing. The meta-GGA r²SCAN and the screened hybrid HSE06 each relaxed all the atoms, at a fixed lattice. Each cell is a periodic stack of 200 to 350 atoms or so, and a charge's images are corrected for in a model of layered dielectrics. Each charge has the lowest form that a search found near that site with the charge kept at the defect. Where a level lies outside the stack's gap, one of its charges is only metastable, and may lie several eV over a form that gives its carrier to the bands. A layer's band edges are calculated apart, in the same functional on a k-mesh, and lined up by the potential at its inner atoms. They are the bulk material's, and lack a thin layer's confinement, though a monolayer's are those of the lone sheet. A crystal's have r²SCAN's shift from spin–orbit coupling, which nothing else has, and a glass's lie in the tails of its bands. Against 10 measured levels of dangling bonds at Si and SiC under SiO₂, HSE06 was 0.58 eV off on average (28% of the gap). That failed our check, as it did no better between like cases than predicting no change. On Si its +1/0 levels were on average 0.31 eV too low (28%), and its 0/−1 levels 0.13 eV too high (12%). On SiC those of a C adatom over a second-layer C, which may not be the measured centre, were 2.01 eV too high (62%). Against 46 measured levels of main-group defects in bulk crystals, placed in the middle of such stacks' channels, HSE06 gave a value for 43, and was 0.13 eV off on average (7% of the gap). That missed our marks, but beat predicting no change between like cases. Against 24 measured levels of transition metals placed likewise, HSE06 was 0.18 eV off on average (13% of the gap). That passed our check. Against 9 measured levels in insulators, which are less surely assigned, HSE06 gave a value for 7, and was 0.54 eV off on average (8% of the insulator's calculated gap), mostly too low. That missed our marks, but beat predicting no change between like cases. Against 36 measured valence offsets at insulators, HSE06 was 0.73 eV off on average (36% of their size), mostly too low. That missed our marks, but beat predicting no change between like cases. HSE06's isotropic hyperfine couplings were a median of 22% from 9 measured ones. That missed our marks, but beat predicting no change between like cases."], "members": [{"member": "0%: a dangling bond on Si, backed by three Si (a centre of the Pb family), 0.9 Å into the Si from interface 2, Si(110) under SiO₂ (at H125), from the valence edge of Si", "HSE06": 0.16, "HISS": 0.24, "TASK": -0.1, "r²SCAN": -0.07}, {"member": "25%: a dangling bond on Si, backed by two Si and one Ge, 0.9 Å into the Si₀.₇₅Ge₀.₂₅ from interface 2, strained Si₀.₇₅Ge₀.₂₅(110) under SiO₂ (at H125), from the valence edge of Si₀.₇₅Ge₀.₂₅", "HSE06": -0.03, "HISS": 0.03, "TASK": -0.25, "r²SCAN": -0.22}], "agreement": {"margin": 0.05, "HISS against HSE06": {"on_each_member's_sign": {"agree": 1, "disagree": 0, "too_close_to_tell": 1}, "on_each_pair's_order": {"agree": 1, "disagree": 0}, "mean_difference": 0.07, "mean_absolute_difference_as_percent_of_the_mean_size": 73.7, "mean_absolute_difference_in_changes_between_members_as_percent_of_their_mean_size": 10.5}, "TASK against HSE06": {"on_each_member's_sign": {"agree": 0, "disagree": 1, "too_close_to_tell": 1}, "on_each_pair's_order": {"agree": 1, "disagree": 0}, "mean_difference": -0.24, "mean_absolute_difference_as_percent_of_the_mean_size": 252.6, "mean_absolute_difference_in_changes_between_members_as_percent_of_their_mean_size": 21.1}, "r²SCAN against HSE06": {"on_each_member's_sign": {"agree": 0, "disagree": 1, "too_close_to_tell": 1}, "on_each_pair's_order": {"agree": 1, "disagree": 0}, "mean_difference": -0.21, "mean_absolute_difference_as_percent_of_the_mean_size": 221.1, "mean_absolute_difference_in_changes_between_members_as_percent_of_their_mean_size": 21.1}}}, {"quantity": "the level 0/−1, in eV over the valence edge that each member names", "methods_and_checks": ["Plane-wave PAW DFT, with waves that fade out about a cutoff of 510 eV and end at 561, the one k-point (¼, ¼, ¼) and 0.01 eV of Gaussian smearing. The meta-GGA r²SCAN and the screened hybrid HSE06 each relaxed all the atoms, at a fixed lattice. Each cell is a periodic stack of 200 to 350 atoms or so, and a charge's images are corrected for in a model of layered dielectrics. Each charge has the lowest form that a search found near that site with the charge kept at the defect. Where a level lies outside the stack's gap, one of its charges is only metastable, and may lie several eV over a form that gives its carrier to the bands. A layer's band edges are calculated apart, in the same functional on a k-mesh, and lined up by the potential at its inner atoms. They are the bulk material's, and lack a thin layer's confinement, though a monolayer's are those of the lone sheet. A crystal's have r²SCAN's shift from spin–orbit coupling, which nothing else has, and a glass's lie in the tails of its bands. Against 10 measured levels of dangling bonds at Si and SiC under SiO₂, HSE06 was 0.58 eV off on average (28% of the gap). That failed our check, as it did no better between like cases than predicting no change. On Si its +1/0 levels were on average 0.31 eV too low (28%), and its 0/−1 levels 0.13 eV too high (12%). On SiC those of a C adatom over a second-layer C, which may not be the measured centre, were 2.01 eV too high (62%). Against 46 measured levels of main-group defects in bulk crystals, placed in the middle of such stacks' channels, HSE06 gave a value for 43, and was 0.13 eV off on average (7% of the gap). That missed our marks, but beat predicting no change between like cases. Against 24 measured levels of transition metals placed likewise, HSE06 was 0.18 eV off on average (13% of the gap). That passed our check. Against 9 measured levels in insulators, which are less surely assigned, HSE06 gave a value for 7, and was 0.54 eV off on average (8% of the insulator's calculated gap), mostly too low. That missed our marks, but beat predicting no change between like cases. Against 36 measured valence offsets at insulators, HSE06 was 0.73 eV off on average (36% of their size), mostly too low. That missed our marks, but beat predicting no change between like cases. HSE06's isotropic hyperfine couplings were a median of 22% from 9 measured ones. That missed our marks, but beat predicting no change between like cases."], "members": [{"member": "0%: a dangling bond on Si, backed by three Si (a centre of the Pb family), 0.9 Å into the Si from interface 2, Si(110) under SiO₂ (at H125), from the valence edge of Si", "HSE06": 1.13, "HISS": 1.46, "TASK": 0.97, "r²SCAN": 0.88}, {"member": "25%: a dangling bond on Si, backed by two Si and one Ge, 0.9 Å into the Si₀.₇₅Ge₀.₂₅ from interface 2, strained Si₀.₇₅Ge₀.₂₅(110) under SiO₂ (at H125), from the valence edge of Si₀.₇₅Ge₀.₂₅", "HSE06": 0.89, "HISS": 1.21, "TASK": 0.78, "r²SCAN": 0.67}], "agreement": {"margin": 0.05, "HISS against HSE06": {"on_each_member's_sign": {"agree": 2, "disagree": 0}, "on_each_pair's_order": {"agree": 1, "disagree": 0}, "mean_difference": 0.325, "mean_absolute_difference_as_percent_of_the_mean_size": 32.2, "mean_absolute_difference_in_changes_between_members_as_percent_of_their_mean_size": 4.2}, "TASK against HSE06": {"on_each_member's_sign": {"agree": 2, "disagree": 0}, "on_each_pair's_order": {"agree": 1, "disagree": 0}, "mean_difference": -0.135, "mean_absolute_difference_as_percent_of_the_mean_size": 13.4, "mean_absolute_difference_in_changes_between_members_as_percent_of_their_mean_size": 20.8}, "r²SCAN against HSE06": {"on_each_member's_sign": {"agree": 2, "disagree": 0}, "on_each_pair's_order": {"agree": 1, "disagree": 0}, "mean_difference": -0.235, "mean_absolute_difference_as_percent_of_the_mean_size": 23.3, "mean_absolute_difference_in_changes_between_members_as_percent_of_their_mean_size": 12.5}}}, {"quantity": "the formation energy of charge +1, in eV, from the site with its H, with atoms exchanged with their elements and the Fermi level at the valence edge that each member names", "methods_and_checks": ["Plane-wave PAW DFT, with waves that fade out about a cutoff of 510 eV and end at 561, the one k-point (¼, ¼, ¼) and 0.01 eV of Gaussian smearing. The meta-GGA r²SCAN and the screened hybrid HSE06 each relaxed all the atoms, at a fixed lattice. Each cell is a periodic stack of 200 to 350 atoms or so, and a charge's images are corrected for in a model of layered dielectrics. Each charge has the lowest form that a search found near that site with the charge kept at the defect. Where a level lies outside the stack's gap, one of its charges is only metastable, and may lie several eV over a form that gives its carrier to the bands. A layer's band edges are calculated apart, in the same functional on a k-mesh, and lined up by the potential at its inner atoms. They are the bulk material's, and lack a thin layer's confinement, though a monolayer's are those of the lone sheet. A crystal's have r²SCAN's shift from spin–orbit coupling, which nothing else has, and a glass's lie in the tails of its bands. Against 10 measured levels of dangling bonds at Si and SiC under SiO₂, HSE06 was 0.58 eV off on average (28% of the gap). That failed our check, as it did no better between like cases than predicting no change. On Si its +1/0 levels were on average 0.31 eV too low (28%), and its 0/−1 levels 0.13 eV too high (12%). On SiC those of a C adatom over a second-layer C, which may not be the measured centre, were 2.01 eV too high (62%). Against 46 measured levels of main-group defects in bulk crystals, placed in the middle of such stacks' channels, HSE06 gave a value for 43, and was 0.13 eV off on average (7% of the gap). That missed our marks, but beat predicting no change between like cases. Against 24 measured levels of transition metals placed likewise, HSE06 was 0.18 eV off on average (13% of the gap). That passed our check. Against 9 measured levels in insulators, which are less surely assigned, HSE06 gave a value for 7, and was 0.54 eV off on average (8% of the insulator's calculated gap), mostly too low. That missed our marks, but beat predicting no change between like cases. Against 36 measured valence offsets at insulators, HSE06 was 0.73 eV off on average (36% of their size), mostly too low. That missed our marks, but beat predicting no change between like cases. HSE06's isotropic hyperfine couplings were a median of 22% from 9 measured ones. That missed our marks, but beat predicting no change between like cases."], "members": [{"member": "0%: a dangling bond on Si, backed by three Si (a centre of the Pb family), 0.9 Å into the Si from interface 2, Si(110) under SiO₂ (at H125), from the valence edge of Si", "HSE06": 0.88, "HISS": 0.87, "r²SCAN": 1.06}, {"member": "25%: a dangling bond on Si, backed by two Si and one Ge, 0.9 Å into the Si₀.₇₅Ge₀.₂₅ from interface 2, strained Si₀.₇₅Ge₀.₂₅(110) under SiO₂ (at H125), from the valence edge of Si₀.₇₅Ge₀.₂₅", "HSE06": 1.08, "HISS": 1.1, "r²SCAN": 1.22}], "agreement": {"margin": 0.05, "all methods": {"on_each_member's_sign": {"agree": 2, "disagree": 0}, "on_each_pair's_order": {"agree": 1, "disagree": 0}}, "HISS against HSE06": {"on_each_member's_sign": {"agree": 2, "disagree": 0}, "on_each_pair's_order": {"agree": 1, "disagree": 0}, "mean_difference": 0.005, "mean_absolute_difference_as_percent_of_the_mean_size": 1.5, "mean_absolute_difference_in_changes_between_members_as_percent_of_their_mean_size": 15.0}, "r²SCAN against HSE06": {"on_each_member's_sign": {"agree": 2, "disagree": 0}, "on_each_pair's_order": {"agree": 1, "disagree": 0}, "mean_difference": 0.16, "mean_absolute_difference_as_percent_of_the_mean_size": 16.3, "mean_absolute_difference_in_changes_between_members_as_percent_of_their_mean_size": 20.0}}}, {"quantity": "the formation energy of charge 0, in eV, from the site with its H, with atoms exchanged with their elements", "methods_and_checks": ["Plane-wave PAW DFT, with waves that fade out about a cutoff of 510 eV and end at 561, the one k-point (¼, ¼, ¼) and 0.01 eV of Gaussian smearing. The meta-GGA r²SCAN and the screened hybrid HSE06 each relaxed all the atoms, at a fixed lattice. Each cell is a periodic stack of 200 to 350 atoms or so, and a charge's images are corrected for in a model of layered dielectrics. Each charge has the lowest form that a search found near that site with the charge kept at the defect. Where a level lies outside the stack's gap, one of its charges is only metastable, and may lie several eV over a form that gives its carrier to the bands. A layer's band edges are calculated apart, in the same functional on a k-mesh, and lined up by the potential at its inner atoms. They are the bulk material's, and lack a thin layer's confinement, though a monolayer's are those of the lone sheet. A crystal's have r²SCAN's shift from spin–orbit coupling, which nothing else has, and a glass's lie in the tails of its bands. Against 10 measured levels of dangling bonds at Si and SiC under SiO₂, HSE06 was 0.58 eV off on average (28% of the gap). That failed our check, as it did no better between like cases than predicting no change. On Si its +1/0 levels were on average 0.31 eV too low (28%), and its 0/−1 levels 0.13 eV too high (12%). On SiC those of a C adatom over a second-layer C, which may not be the measured centre, were 2.01 eV too high (62%). Against 46 measured levels of main-group defects in bulk crystals, placed in the middle of such stacks' channels, HSE06 gave a value for 43, and was 0.13 eV off on average (7% of the gap). That missed our marks, but beat predicting no change between like cases. Against 24 measured levels of transition metals placed likewise, HSE06 was 0.18 eV off on average (13% of the gap). That passed our check. Against 9 measured levels in insulators, which are less surely assigned, HSE06 gave a value for 7, and was 0.54 eV off on average (8% of the insulator's calculated gap), mostly too low. That missed our marks, but beat predicting no change between like cases. Against 36 measured valence offsets at insulators, HSE06 was 0.73 eV off on average (36% of their size), mostly too low. That missed our marks, but beat predicting no change between like cases. HSE06's isotropic hyperfine couplings were a median of 22% from 9 measured ones. That missed our marks, but beat predicting no change between like cases."], "members": [{"member": "0%: a dangling bond on Si, backed by three Si (a centre of the Pb family), 0.9 Å into the Si from interface 2, Si(110) under SiO₂ (at H125), from the valence edge of Si", "HSE06": 1.03, "HISS": 1.11, "r²SCAN": 0.99}, {"member": "25%: a dangling bond on Si, backed by two Si and one Ge, 0.9 Å into the Si₀.₇₅Ge₀.₂₅ from interface 2, strained Si₀.₇₅Ge₀.₂₅(110) under SiO₂ (at H125), from the valence edge of Si₀.₇₅Ge₀.₂₅", "HSE06": 1.05, "HISS": 1.12, "r²SCAN": 1.0}], "agreement": {"margin": 0.05, "all methods": {"on_each_member's_sign": {"agree": 2, "disagree": 0}, "on_each_pair's_order": {"agree": 0, "disagree": 0, "too_close_to_tell": 1}}, "HISS against HSE06": {"on_each_member's_sign": {"agree": 2, "disagree": 0}, "on_each_pair's_order": {"agree": 0, "disagree": 0, "too_close_to_tell": 1}, "mean_difference": 0.075, "mean_absolute_difference_as_percent_of_the_mean_size": 7.2, "mean_absolute_difference_in_changes_between_members_as_percent_of_their_mean_size": null}, "r²SCAN against HSE06": {"on_each_member's_sign": {"agree": 2, "disagree": 0}, "on_each_pair's_order": {"agree": 0, "disagree": 0, "too_close_to_tell": 1}, "mean_difference": -0.045, "mean_absolute_difference_as_percent_of_the_mean_size": 4.3, "mean_absolute_difference_in_changes_between_members_as_percent_of_their_mean_size": null}}}, {"quantity": "the formation energy of charge −1, in eV, from the site with its H, with atoms exchanged with their elements and the Fermi level at the valence edge that each member names", "methods_and_checks": ["Plane-wave PAW DFT, with waves that fade out about a cutoff of 510 eV and end at 561, the one k-point (¼, ¼, ¼) and 0.01 eV of Gaussian smearing. The meta-GGA r²SCAN and the screened hybrid HSE06 each relaxed all the atoms, at a fixed lattice. Each cell is a periodic stack of 200 to 350 atoms or so, and a charge's images are corrected for in a model of layered dielectrics. Each charge has the lowest form that a search found near that site with the charge kept at the defect. Where a level lies outside the stack's gap, one of its charges is only metastable, and may lie several eV over a form that gives its carrier to the bands. A layer's band edges are calculated apart, in the same functional on a k-mesh, and lined up by the potential at its inner atoms. They are the bulk material's, and lack a thin layer's confinement, though a monolayer's are those of the lone sheet. A crystal's have r²SCAN's shift from spin–orbit coupling, which nothing else has, and a glass's lie in the tails of its bands. Against 10 measured levels of dangling bonds at Si and SiC under SiO₂, HSE06 was 0.58 eV off on average (28% of the gap). That failed our check, as it did no better between like cases than predicting no change. On Si its +1/0 levels were on average 0.31 eV too low (28%), and its 0/−1 levels 0.13 eV too high (12%). On SiC those of a C adatom over a second-layer C, which may not be the measured centre, were 2.01 eV too high (62%). Against 46 measured levels of main-group defects in bulk crystals, placed in the middle of such stacks' channels, HSE06 gave a value for 43, and was 0.13 eV off on average (7% of the gap). That missed our marks, but beat predicting no change between like cases. Against 24 measured levels of transition metals placed likewise, HSE06 was 0.18 eV off on average (13% of the gap). That passed our check. Against 9 measured levels in insulators, which are less surely assigned, HSE06 gave a value for 7, and was 0.54 eV off on average (8% of the insulator's calculated gap), mostly too low. That missed our marks, but beat predicting no change between like cases. Against 36 measured valence offsets at insulators, HSE06 was 0.73 eV off on average (36% of their size), mostly too low. That missed our marks, but beat predicting no change between like cases. HSE06's isotropic hyperfine couplings were a median of 22% from 9 measured ones. That missed our marks, but beat predicting no change between like cases."], "members": [{"member": "0%: a dangling bond on Si, backed by three Si (a centre of the Pb family), 0.9 Å into the Si from interface 2, Si(110) under SiO₂ (at H125), from the valence edge of Si", "HSE06": 2.16, "HISS": 2.57, "r²SCAN": 1.87}, {"member": "25%: a dangling bond on Si, backed by two Si and one Ge, 0.9 Å into the Si₀.₇₅Ge₀.₂₅ from interface 2, strained Si₀.₇₅Ge₀.₂₅(110) under SiO₂ (at H125), from the valence edge of Si₀.₇₅Ge₀.₂₅", "HSE06": 1.94, "HISS": 2.34, "r²SCAN": 1.68}], "agreement": {"margin": 0.05, "all methods": {"on_each_member's_sign": {"agree": 2, "disagree": 0}, "on_each_pair's_order": {"agree": 1, "disagree": 0}}, "HISS against HSE06": {"on_each_member's_sign": {"agree": 2, "disagree": 0}, "on_each_pair's_order": {"agree": 1, "disagree": 0}, "mean_difference": 0.405, "mean_absolute_difference_as_percent_of_the_mean_size": 19.8, "mean_absolute_difference_in_changes_between_members_as_percent_of_their_mean_size": 4.5}, "r²SCAN against HSE06": {"on_each_member's_sign": {"agree": 2, "disagree": 0}, "on_each_pair's_order": {"agree": 1, "disagree": 0}, "mean_difference": -0.275, "mean_absolute_difference_as_percent_of_the_mean_size": 13.4, "mean_absolute_difference_in_changes_between_members_as_percent_of_their_mean_size": 13.6}}}]}